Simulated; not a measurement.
{"formula": "Sr2NiRhSn4", "space_group": "Amm2", "property": "plasma frequency and Fermi velocity", "method": {"name": "r²SCAN", "program": "The DFT code and BoltzTraP2 26.3.1", "known_error": "In our tests on 28 metals, its plasma frequencies missed the measured ones by 13% in the median and were mostly too high, most of all in the magnets Fe and FeSn, at 1.7 and 2.6 times the measured."}, "notes": ["BoltzTraP2 interpolated the bands from 1225 irreducible k-points. The sums over the Fermi surface are at 300 K, without spin–orbit coupling. The plasma frequency is Drude's, unscreened. All electrons are taken to have one mean free path λ, which isn't calculated. Correlations that make electrons heavier are left out."], "structure": {"cell": {"a": 7.552, "b": 4.302, "c": 11.921}, "sites": [["Sr", "2a", 0, 0, 0], ["Sr", "2b", 0.5, 0, 0.1116], ["Ni", "2a", 0, 0, 0.2714], ["Rh", "2b", 0.5, 0, 0.8401], ["Sn", "4c", 0.1955, 0, 0.7142], ["Sn", "4c", 0.2962, 0, 0.3946]], "relaxed_in": "r²SCAN", "starting_structure": "a calculated one from the Open Quantum Materials Database"}, "values": {"plasma_frequency_eV": 4.27, "rms_fermi_velocity_1e5_m_per_s": 6.51, "resistivity_times_mean_free_path_1e-16_ohm_m2": 18.0, "lowest_plasma_frequency_eV": 3.58, "highest_plasma_frequency_eV": 4.75, "resistivity_times_mean_free_path_along_best_axis_1e-16_ohm_m2": 14.3, "resistivity_times_mean_free_path_along_worst_axis_1e-16_ohm_m2": 24.3}, "ground_state": {"method": "r²SCAN", "program": "dft", "energy_above_hull_meV_per_atom": 15, "magnetic_order": "none"}, "notes_on_the_results": {"notes": ["The plasma frequency is 4.75 eV along a, 4.40 along b and 3.58 along c, with a root mean square of 4.27. On their own k-mesh, these sums have 0.40 states per eV and atom at the Fermi level.", "The resistivity times λ is 14.3 × 10⁻¹⁶ Ω m² along a, 18.1 along b and 24.3 along c, with a harmonic mean of 18.0."]}, "run_times": {"this_property": ["r²SCAN single point with band energies (8 atoms, 240 k-points, bands at 83 k-points): 33 s on 4 vCPUs (AMD EPYC).", "r²SCAN single point with band energies, 6 runs (8 atoms, 240 k-points): from 20 s (bands at 192 k-points) to 44 s (bands at 1,225 k-points) on 16 vCPUs (AMD EPYC), summing to 2.8 min.", "BoltzTraP2, band interpolation and Boltzmann transport, 4 runs (8 atoms, 5 bands): from 5 s (83 irreducible k-points) to 11 s (1,225 irreducible k-points) on 4 vCPUs (Intel Xeon), summing to 32 s.", "Together these used 49 vCPU-minutes."]}}